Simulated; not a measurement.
{"formula": "LaYAu2Bi4", "space_group": "P4mm", "property": "orbital make-up of the electronic states", "method": {"name": "r²SCAN+rVV10, with Löwdin's projections of the states", "program": "our DFT code", "known_error": "In our tests on 61 crystals, our DFT code and VASP agreed within 0.05 eV on a centre and 1 point on a share nine times in ten, but another choice of orbitals often changes a share by 10 to 60% of itself, and typically moves a centre by 0.1 eV, or by 0.3 for an early metal's d and 0.7 for a metal's p."}, "notes": ["Our DFT code projects the states on free atoms' orbitals, made orthogonal by Löwdin's method, and our own script averages over energy, so counts and shares are approximate.", "A shell's centre is the mean energy of the middle 80% of its filled states, over all its element's atoms, and its marks are the means around their 10% and 90% points. Its count includes its share of the bonds, so a formally empty shell has one too.", "Energies are from the Fermi level, and states are counted down to −12 eV, or −17 for La 5d, Y 4d, Bi 6s and Bi 6p. A shell may have gaps between its marks, so its centre is a mean and needn't be a level. Weight in a distant band can pull a mark far out, and the centre too.", "Densities of states are of both spins, and are converged to about 5%, except beside narrow peaks and in dips. Those at the Fermi level are averaged over about 0.1 eV, so beside a steep edge they take in its tail.", "The rest of the states lies in shells that aren't named, such as most elements' outer s, or in no orbital, as between the atoms. Most metals' empty p shells aren't projected on, so their neighbours' counts and shares take in part of that weight.", "The d shells of La and Y are wide enough to take in part of the neighbours' states, so their weight in the filled states and at the Fermi level can be too high.", "The f shell of La is empty in the free atom, so its count is mixed in from other states, and its weight in the filled states and at the Fermi level depends much on the projection.", "These states are calculated without spin–orbit coupling, which would split Au 5d and Bi 6p."], "structure": {"cell": {"a": 4.631, "c": 9.942}, "sites": [["La", "1a", 0, 0, 0], ["Y", "1b", 0.5, 0.5, 0.4702], ["Au", "2c", 0.5, 0, 0.2497], ["Bi", "1a", 0, 0, 0.4325], ["Bi", "1b", 0.5, 0.5, 0.0596], ["Bi", "2c", 0.5, 0, 0.7311]], "relaxed_in": "r²SCAN+rVV10", "starting_structure": "a calculated one from the Open Quantum Materials Database"}, "values": {"filled_shells": {"La 5d": {"electrons_per_atom": 2.3, "centre_eV": -2.53, "lower_mark_eV": null, "upper_mark_eV": -0.5}, "La 4f": {"electrons_per_atom": 0.2, "centre_eV": -1.49, "lower_mark_eV": -5.2, "upper_mark_eV": -0.2}, "Y 4d": {"electrons_per_atom": 2.1, "centre_eV": -2.67, "lower_mark_eV": null, "upper_mark_eV": -0.5}, "Au 5d": {"electrons_per_atom": 9.7, "centre_eV": -4.75, "lower_mark_eV": -5.7, "upper_mark_eV": -3.2}, "Bi 6s": {"electrons_per_atom": 1.8, "centre_eV": -11.05, "lower_mark_eV": -12.2, "upper_mark_eV": -6.3}, "Bi 6p": {"electrons_per_atom": 3.4, "centre_eV": -2.81, "lower_mark_eV": -5.9, "upper_mark_eV": -0.6}}, "states_at_the_fermi_level_per_eV_per_atom": 0.37, "mean_states_per_eV_per_atom_in_ranges_from_the_fermi_level": {"−1.5 to 0 eV": 0.5, "−0.3 to 0 eV": 0.38, "0 to 0.3 eV": 0.29, "0 to 1.5 eV": 0.42}, "shares_at_the_fermi_level_percent": {"Bi 6p": 56, "Y 4d": 10, "La 5d": 10, "La 4f": 5, "Au 5d": 4, "Bi 6s": 4, "the rest": 11}, "states_at_the_fermi_level_per_eV_per_atom_of_its_element": {"La 5d": 0.29, "La 4f": 0.14, "Y 4d": 0.3, "Au 5d": 0.06, "Bi 6s": 0.028, "Bi 6p": 0.41}}, "ground_state": {"method": "r²SCAN+rVV10", "program": "our DFT code", "energy_above_hull_meV_per_atom": 58, "magnetic_order": "none"}, "notes_on_the_results": {"notes": ["Part of La 5d lies far down, among the s bands, which pull its lower mark down to −8.5 eV, so that isn't given as a value.", "Part of Y 4d lies far down, among the s bands, which pull its lower mark down to −8.4 eV, so that isn't given as a value.", "Within 1.5 eV of the Fermi level the density of states, per eV and atom and averaged over about 0.1 eV, is highest (0.89) at the upper end of that range. Within 1.5 eV of the Fermi level it is lowest (0.21) at +0.30 eV."]}, "run_times": {"this_property": ["Our DFT code, r²SCAN+rVV10 single point with density of states (8 atoms, 256 k-points, 1,372-point k-mesh for the density of states): 40 s on 16 vCPUs (AMD EPYC)."]}}